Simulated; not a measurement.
{"formula": "Lu3O2F5", "space_group": "Pnma", "property": "effective masses", "method": {"name": "r²SCAN without spin–orbit coupling or phonons, as the bare bands' conductivity masses, averaged over each edge's carriers at 300 K", "program": "The DFT code and BoltzTraP2 26.3.1", "known_error": "In our tests against HSE06 with spin–orbit coupling, r²SCAN's mean masses were 8% off for the electrons of 12 semiconductors and 13% off for the holes of nine, which were mostly too light."}, "notes": ["A carrier's mass is the harmonic mean over directions.", "The distance to the next band is the least at one k-point, among the states within 0.1 eV of the edge.", "r²SCAN puts lutetium's filled 4f level too high, so it may form the valence top here or mix into it, where a real crystal's doesn't.", "Values are capped at 50 mₑ. A heavier mass is only rough, and the interpolation's noise can make it far too light.", "The remaining notes are on the crystal's structure and ground state.", "The gap of a halide in r²SCAN is typically 25 to 35% too narrow, by our tests."], "values": {"electron_mass_mₑ": 0.52, "electron_masses_by_direction_mₑ": {"along c": 0.5, "along a": 0.53, "along b": 0.53}, "electron_density_of_states_mass_mₑ": 0.51, "effective_density_of_conduction_states_at_300_K_per_cm3": 9.2e+18, "conduction_bottom_at": "Γ", "distance_to_the_next_conduction_band_eV": 0.36, "hole_mass_mₑ": 2.8, "hole_masses_by_direction_mₑ": {"along a": 0.94, "along c": "over 50", "along b": "over 50"}, "hole_density_of_states_mass_mₑ": 7.8, "effective_density_of_valence_states_at_300_K_per_cm3": 5.5e+20, "valence_top_at": "Γ", "distance_to_the_next_valence_band_eV": 0.0}, "structure": {"cell": {"a": 5.527, "b": 16.869, "c": 5.255}, "sites": [["Lu", "4c", 0.2376, 0.25, 0.0435], ["Lu", "8d", 0.1732, 0.0973, 0.461], ["O", "8d", 0.0381, 0.6685, 0.7982], ["F", "4c", 0.1104, 0.25, 0.6421], ["F", "8d", 0.118, 0.5138, 0.7146], ["F", "8d", 0.1647, 0.6256, 0.3258]], "relaxed_in": "r²SCAN", "starting_structure": "a calculated one from the Materials Project"}, "ground_state": {"method": "r²SCAN", "program": "dft", "energy_above_hull_meV_per_atom": 0, "magnetic_order": "none"}, "notes_on_the_results": {"notes": ["Holes, whose edge lies at Γ: 0.94 mₑ along a, 74 along c and 1100 along b, with a harmonic mean of 2.79. Their density-of-states mass, with all bands and valleys, is 7.82 mₑ. Two bands meet at the edge, to within 5 meV."]}, "run_times": {"this_property": ["r²SCAN single point with band energies, 8 runs (40 atoms, 18 k-points): from 23 s (bands at 32 k-points) to 2.3 min (bands at 160 k-points) on 16 vCPUs, summing to 9.2 min.", "BoltzTraP2, band interpolation and Boltzmann transport (40 atoms, 12 bands, 283 irreducible k-points): 8 s on 4 vCPUs (AMD EPYC).", "Together these used 2.5 vCPU-hours."]}}